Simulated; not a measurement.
{"formula": "Co6Al5Ge", "space_group": "Cmmm", "property": "magnetic ground state among collinear orders", "method": {"name": "r²SCAN", "program": "dft", "known_error": "On metals of V to Ni other than oxides and halides in our tests, it told rightly whether a magnet has a net moment or is an antiferromagnet in 82 of 96, made strong magnets' net moments 14% too large on average, and gave moments to 13 of 22 that have no magnetic order. Its competing phases and elements may have used one too. Put on one zero, their energies agreed within 0.13 meV per atom in nine of ten, but about one magnetic run in fifty ended in another state."}, "notes": ["The moments are spins alone, and a site's is that within a sphere whose radius is about 0.4 of its atom's shortest bond.", "A label such as Co1 counts that element's sites, in the structure's order.", "r²SCAN puts the magnetic metals Cr, Fe and Co too low in energy beside many of their compounds, so one that has been made can seem unstable, most of all where that element is among its competing phases.", "r²SCAN can give a metal moments that are too large, or that the real one lacks, and can choose the wrong order."], "caution": "Some of these results are doubtful; see the notes after them.", "values": {"magnetic_order": "antiferromagnetic", "kind_of_order_is_decided_in_this_method": true, "net_moment_μB_per_formula_unit": 0.0, "site_moments_μB": {"Co1": [0.71, -0.71], "Co2": [0.71, -0.71]}, "list_of_orders": [{"order": "spins opposed in all of the Co1–Co1 pairs at 2.78 Å, none of the Co1–Co2 pairs at 2.82 Å, all of the Co2–Co2 pairs at 2.85 Å and none at 2.87 Å", "energy_meV_per_magnetic_atom": -20}, {"order": "the ground state's order (spins opposed in none of the Co1–Co1 pairs at 2.78 Å, half of the Co1–Co2 pairs at 2.82 Å, none of the Co2–Co2 pairs at 2.85 Å and half at 2.87 Å)", "energy_meV_per_magnetic_atom": -18.3}, {"order": "spins opposed in all of the Co1–Co1 pairs at 2.78 Å, none of the Co1–Co2 pairs at 2.82 Å, none of the Co2–Co2 pairs at 2.85 Å and none at 2.87 Å", "energy_meV_per_magnetic_atom": -3.1}, {"order": "parallel spins (0.5 μB on Co)", "energy_meV_per_magnetic_atom": 0}]}, "structure": {"cell": {"a": 3.999, "b": 12, "c": 5.723}, "sites": [["Co", "4k", 0, 0, 0.2547], ["Co", "8n", 0, 0.3354, 0.2516], ["Al", "2b", 0.5, 0, 0], ["Al", "4i", 0, 0.1671, 0], ["Al", "4j", 0, 0.1699, 0.5], ["Ge", "2c", 0.5, 0, 0.5]], "relaxed_in": "r²SCAN", "starting_structure": "a calculated one from the Alexandria database"}, "ground_state": {"method": "r²SCAN", "program": "dft", "energy_above_hull_meV_per_atom": 9}, "notes_on_the_results": {"notes": ["By their coarse meshes of k-points, the list's energies can be several meV off.", "Spins are opposed in half of the Co1–Co2 pairs at 2.81 Å and in none of the Co2–Co2 pairs at 2.84 Å. The spins form alternating (110) layers, 1.3 Å apart.", "This is the lowest state found from 35 collinear starts. The list's distances and energies, per Co, are from rougher runs with fewer k-points, on the structure relaxed from parallel spins. With the two compared states relaxed and with the full k-points, this state lies 26 meV per Co below parallel spins. The order that is lowest in the list ends 0.4 meV per Co above this one. The list leaves out further states, from +0.1 up.", "In its magnetic order, a distortion strains the crystal by up to 1.3%, which is averaged out in the structure that is given."]}}